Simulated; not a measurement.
{"material": "amorphous Hf₆₀Nb₂₆Zr₈Ge₆ oxide", "family": "optical oxide films and glasses", "design": {"base": "Hf", "second": "Zr", "second_percent": 8, "third": "Ge", "third_percent": 6, "fourth": "Nb", "fourth_percent": 26}, "nominal_atomic_percent": {"Ge": 1.92, "Hf": 19.17, "Nb": 8.31, "O": 68.05, "Zr": 2.56}, "method": "One cell of this glass, which learned potentials quenched from the melt and DFT then relaxed. One cell's values scatter about the glass's. Springs kept the hot anions from pairing. So fast a quench leaves more disorder than a real glass has, and the composition may really crystallise or unmix. VASP then calculated the cells in r²SCAN+rVV10 at one k-point, without spin. A cell counts as relaxed if no force is over 0.15 eV/Å. A learned potential proposes how the ions follow a strain or a field, and directions in which it slides are pinned. That can leave one cell's modulus a fifth too high. The moduli are Voigt's averages, an upper bound. Neighbours are counted within 1.32 times the cation's usual distance to its three nearest anions, and their means are over the cations. The mean bond length averages each kind of bond's median. The formation energy is from the elements' crystals and molecules, whose runs had their own cutoff and k-meshes, with no correction. The electrons' responses are plain r²SCAN's. The spectrum is of independent electrons on a finer mesh, with the empty bands raised by HSE06's shift. Tauc's line is fitted where α is 30,000 to 200,000 per cm, and no gap is given where it ends well below the cells' lowest transitions. The index is at 633 nm, from ε∞ in a finite field, with that spectrum's dispersion.", "check_against_measurements": {"summary": "Against measurements on dense films and bulk glasses of oxides and oxynitrides, this method's mean error, and its root-mean-square error in a change, were: density 1% low and 5% (45 cases); Young's modulus 18% low and 21% (29 cases); index 1% high and 3% (34 cases); dielectric constant κ 3% low and 37% (76 cases); Tauc gap 13% low and 23% (31 cases, and 1 with no value). Over amorphous materials of all sorts, they were 1% high and 2% for 50 bond lengths, and 1% high and 13% for 53 coordination numbers. No formation energy or thermal conductivity was compared.", "properties": {"density": {"bar": "met", "least_change_taken_as_resolved": "12%"}, "Young's modulus": {"bar": "missed, with an error in a change of 21% (23% among films), against a bar of 11% and 64% for predicting no change", "least_change_taken_as_resolved": "26%"}, "refractive index": {"bar": "missed, with an error in a change of 4.1% among films, against a bar of 3.5% and 19% for predicting no change", "least_change_taken_as_resolved": "7%"}, "dielectric constant κ": {"bar": "missed, with an error in a change of 37% (45% among films), against a bar of 15% and 90% for predicting no change", "least_change_taken_as_resolved": "57%"}, "Tauc gap": {"bar": "missed, with an error in a change of 23%, against a bar of 9% and 39% for predicting no change", "least_change_taken_as_resolved": "26%"}, "mean bond length": {"bar": "missed, with an error in a change of 2.7% among films, against a bar of 2% and 22% for predicting no change", "least_change_taken_as_resolved": "4%"}, "mean coordination number": {"bar": "missed, with an error in a change of 13% (15% among films), against a bar of 10% and 69% for predicting no change", "least_change_taken_as_resolved": "17%"}}}, "atoms_in_the_cell": {"Ge": 2, "Hf": 19, "Nb": 8, "O": 68, "Zr": 3}, "density_g_per_cm3": 7.341, "youngs_modulus_gpa": 135.047, "mean_coordination": 6.344, "mean_bond_length_angstrom": 2.077, "formation_energy_ev_per_atom": -3.378, "bulk_modulus_gpa": 119.555, "shear_modulus_gpa": 51.476, "failures": [], "structure_from_the_learned_potential": {"cubic_cell_side_angstrom": 10.861, "positions_angstrom": {"Ge": [[5.076, 3.198, 3.813], [2.78, 0.502, 0.213]], "Hf": [[1.019, 3.333, 7.657], [7.348, 1.921, 1.625], [8.159, 10.252, 8.954], [7.051, 8.978, 3.488], [10.63, 2.729, 10.669], [10.293, 5.569, 5.563], [3.971, 5.223, 1.893], [5.003, 4.128, 6.989], [2.041, 3.236, 4.026], [1.255, 0.028, 3.272], [7.343, 4.817, 0.117], [7.297, 1.405, 4.881], [8.552, 3.104, 7.921], [9.411, 6.971, 2.731], [5.865, 1.492, 9.487], [3.395, 8.812, 8.516], [9.903, 3.349, 2.863], [3.415, 1.23, 6.326], [5.903, 9.793, 6.608]], "Nb": [[4.095, 7.1, 5.658], [9.514, 9.452, 5.828], [0.824, 7.315, 7.752], [6.163, 7.869, 0.174], [3.11, 5.154, 9.364], [7.138, 5.404, 4.523], [1.805, 7.138, 2.834], [8.925, 10.277, 1.119]], "O": [[10.447, 6.987, 9.104], [10.486, 2.132, 8.687], [10.714, 10.41, 4.945], [7.887, 1.486, 8.879], [5.901, 8.673, 1.811], [8.974, 5.119, 3.83], [2.412, 10.087, 9.894], [2.931, 6.856, 1.339], [7.138, 6.488, 9.63], [5.762, 5.999, 0.863], [8.6, 2.089, 3.541], [2.634, 0.123, 1.85], [9.39, 1.838, 1.071], [1.298, 1.412, 10.585], [8.89, 8.332, 4.327], [1.051, 5.629, 6.906], [5.013, 2.28, 7.83], [1.758, 2.809, 5.941], [6.43, 2.988, 10.833], [10.07, 4.047, 6.96], [3.569, 4.407, 0.105], [4.726, 8.388, 10.056], [1.9, 1.249, 7.81], [0.179, 6.702, 3.972], [7.937, 3.877, 1.824], [7.308, 0.447, 0.204], [5.148, 7.952, 7.435], [1.013, 4.436, 9.606], [10.404, 7.72, 6.377], [7.705, 10.28, 5.387], [5.978, 1.876, 3.149], [8.303, 6.011, 6.082], [8.584, 8.582, 1.868], [9.754, 10.335, 7.597], [3.604, 5.38, 5.974], [0.748, 2.085, 2.969], [0.236, 7.019, 1.455], [5.471, 0.698, 5.667], [9.115, 4.168, 9.934], [10.468, 10.474, 2.037], [2.703, 7.813, 6.712], [1.255, 9.177, 8.044], [4.077, 2.992, 5.262], [6.167, 10.537, 8.532], [3.703, 3.204, 2.651], [0.203, 4.09, 4.371], [2.571, 0.786, 4.612], [5.903, 6.01, 5.935], [0.001, 4.175, 1.201], [4.281, 1.155, 10.59], [3.886, 10.255, 7.192], [7.7, 8.654, 7.457], [7.671, 8.905, 10.403], [6.539, 3.53, 5.104], [8.792, 6.107, 0.92], [7.637, 10.797, 2.677], [9.846, 10.466, 10.212], [5.452, 4.909, 3.376], [1.586, 8.898, 3.254], [2.375, 6.944, 9.152], [2.302, 5.156, 3.169], [3.015, 3.829, 8.039], [7.191, 6.831, 3.334], [4.775, 5.518, 8.557], [5.64, 8.601, 4.935], [6.964, 4.364, 7.818], [3.499, 7.262, 3.937], [8.368, 1.992, 6.34]], "Zr": [[10.508, 5.816, 10.755], [6.93, 6.723, 7.685], [0.648, 0.099, 8.856]]}}, "structure_relaxed_by_dft": {"cubic_cell_side_angstrom": 10.847, "positions_angstrom": {"Ge": [[5.054, 3.186, 3.806], [2.783, 0.496, 0.226]], "Hf": [[1.029, 3.318, 7.646], [7.331, 1.925, 1.622], [8.149, 10.25, 8.947], [7.035, 8.983, 3.482], [10.605, 2.708, 10.662], [10.282, 5.566, 5.556], [3.973, 5.206, 1.869], [5.007, 4.118, 6.949], [2.042, 3.257, 4.027], [1.262, 0.027, 3.289], [7.343, 4.813, 0.115], [7.269, 1.403, 4.887], [8.559, 3.114, 7.921], [9.397, 6.967, 2.722], [5.863, 1.506, 9.47], [3.396, 8.795, 8.523], [9.891, 3.338, 2.869], [3.407, 1.221, 6.332], [5.883, 9.779, 6.605]], "Nb": [[4.098, 7.109, 5.638], [9.483, 9.431, 5.83], [0.84, 7.31, 7.731], [6.165, 7.873, 0.199], [3.118, 5.142, 9.339], [7.123, 5.402, 4.508], [1.803, 7.127, 2.815], [8.923, 10.265, 1.121]], "O": [[10.448, 6.966, 9.085], [10.469, 2.134, 8.683], [10.676, 10.397, 4.94], [7.888, 1.503, 8.887], [5.871, 8.693, 1.822], [8.959, 5.123, 3.818], [2.412, 10.063, 9.894], [2.935, 6.832, 1.31], [7.143, 6.481, 9.63], [5.756, 5.995, 0.865], [8.563, 2.106, 3.551], [2.643, 0.117, 1.867], [9.374, 1.808, 1.09], [1.299, 1.408, 10.584], [8.87, 8.318, 4.319], [1.059, 5.618, 6.885], [5.008, 2.281, 7.809], [1.735, 2.772, 5.926], [6.414, 2.997, 10.825], [10.07, 4.03, 6.936], [3.58, 4.373, 0.089], [4.743, 8.379, 10.046], [1.907, 1.264, 7.83], [0.181, 6.693, 3.957], [7.934, 3.87, 1.82], [7.292, 0.445, 0.196], [5.137, 7.948, 7.431], [1.025, 4.421, 9.593], [10.39, 7.713, 6.365], [7.679, 10.266, 5.369], [5.964, 1.862, 3.145], [8.296, 5.991, 6.066], [8.532, 8.562, 1.862], [9.75, 10.328, 7.591], [3.621, 5.37, 5.922], [0.75, 2.076, 2.983], [0.231, 7.032, 1.44], [5.449, 0.702, 5.665], [9.101, 4.158, 9.92], [10.459, 10.435, 2.049], [2.693, 7.792, 6.708], [1.256, 9.165, 8.038], [4.033, 2.98, 5.243], [6.171, 10.546, 8.509], [3.686, 3.193, 2.635], [0.208, 4.096, 4.363], [2.574, 0.714, 4.639], [5.903, 6.028, 5.916], [10.839, 4.16, 1.201], [4.286, 1.14, 10.571], [3.876, 10.235, 7.192], [7.692, 8.654, 7.431], [7.671, 8.893, 10.38], [6.482, 3.526, 5.129], [8.782, 6.1, 0.921], [7.642, 10.794, 2.675], [9.84, 10.474, 10.203], [5.456, 4.896, 3.358], [1.578, 8.881, 3.258], [2.385, 6.933, 9.141], [2.312, 5.164, 3.167], [3.019, 3.839, 7.991], [7.158, 6.833, 3.338], [4.779, 5.52, 8.522], [5.622, 8.589, 4.931], [6.964, 4.374, 7.805], [3.498, 7.271, 3.92], [8.337, 1.988, 6.347]], "Zr": [[10.512, 5.808, 10.742], [6.918, 6.711, 7.688], [0.649, 0.097, 8.847]]}}, "run_times": ["melt and quench on the learned potential PET-MAD-S 1.6 (with VASP's single points, to correct its pressure), 6 runs (97 to 101 atoms): 7,097 to 10,020 s each on 4 vCPUs (AMD EPYC).", "r²SCAN+rVV10 relaxation in VASP, 6 runs (97 to 101 atoms): 613 to 4,834 s each on 16 vCPUs (AMD EPYC).", "r²SCAN response to a field in VASP, 4 runs (97 to 100 atoms): 2,394 to 2,616 s each on 16 vCPUs (AMD EPYC).", "r²SCAN+rVV10 force constants in VASP, 4 runs (97 to 100 atoms): 1,279 to 1,652 s each on 16 vCPUs (AMD EPYC, Intel Xeon).", "r²SCAN+rVV10 elastic constants in VASP, 6 runs (97 to 101 atoms): 1,692 to 5,293 s each on 16 vCPUs (AMD EPYC, Intel Xeon).", "HSE06 levels in VASP, 4 runs (97 to 100 atoms): 280 to 407 s each on 16 vCPUs (AMD EPYC).", "r²SCAN optical spectrum in VASP, 4 runs (97 to 100 atoms): 691 to 1,100 s each on 16 vCPUs (AMD EPYC)."]}